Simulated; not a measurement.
{"formula": "Y4Pd3Ga16", "space_group": "P4/mmm", "property": "relaxed structure and formation energy", "method": {"name": "r²SCAN", "program": "dft", "known_error": "On alloys and other crystals with few anions or none in our tests, it missed measured formation enthalpies by 0.05 eV per atom and volumes by 1.5% on average. Its competing phases and elements may have used any of our builds. Put on one zero, their energies agreed within 0.13 meV per atom in nine of ten, but about one magnetic run in fifty ended in another state."}, "notes": ["A learned potential took the relaxation's first steps, and DFT finished it. No distortion of lower symmetry was looked for, except any that an order of spins or orbitals brings, so the crystal may be unstable against one.", "The hull is built from a list of measured and predicted phases of these elements, in the same method. Most of those were relaxed by a learned potential and then loosely by DFT, which in a few left the potential's cell as it was.", "In our tests the cohesive energies of 22 transition metals missed by 0.4 eV per atom on average, and a compound carries its elements' errors in proportion.", "The states at the Fermi level are averaged over about 0.1 eV.", "A label such as Pd1 counts that element's sites, in the structure's order.", "The formation energy is relative to hcp Y (ferromagnetic in r²SCAN, unlike the real metal; the moments lower that metal by about 40 meV per Y atom), fcc Pd (ferromagnetic in r²SCAN, unlike the real metal; the moments lower that metal by about 10 meV per Pd atom) and α-Ga.", "Our list of phases has no other structure of this formula, so none was compared."], "structure": {"cell": {"a": 6.172, "c": 11.001}, "sites": [["Y", "4i", 0, 0.5, 0.1898], ["Pd", "1a", 0, 0, 0], ["Pd", "2e", 0, 0.5, 0.5], ["Ga", "2g", 0, 0, 0.2332], ["Ga", "2h", 0.5, 0.5, 0.2], ["Ga", "4j", 0.2907, 0.2907, 0], ["Ga", "8r", 0.2547, 0.2547, 0.3765]], "relaxed_in": "r²SCAN", "before_relaxation": {"source": "a calculated one from the Alexandria database", "space_group": "P4/mmm", "cell": {"a": 6.237, "c": 11.074}, "sites": [["Y", "4i", 0, 0.5, 0.1901], ["Pd", "1a", 0, 0, 0], ["Pd", "2e", 0, 0.5, 0.5], ["Ga", "2g", 0, 0, 0.2322], ["Ga", "2h", 0.5, 0.5, 0.2007], ["Ga", "4j", 0.2898, 0.2898, 0], ["Ga", "8r", 0.2558, 0.2558, 0.3755]]}}, "values": {"formation_energy_eV_per_atom": -0.608, "energy_above_hull_meV_per_atom": 0, "cohesive_energy_eV_per_atom": 3.83, "band_gap_eV": 0.0, "states_at_fermi_level_per_eV_per_atom": 0.22, "unenhanced_sommerfeld_coefficient_mJ_per_K2_per_mol_of_atoms": 0.52, "density_g_per_cm3": 7.09, "volume_Å3_per_atom": 18.22, "magnetic_order": "none", "dimensions_of_bonding": 3, "is_polar": false, "nearest_neighbours_Å": {"Pd–Ga": 2.54, "Ga–Ga": 2.58, "Y–Ga": 3.0}, "neighbours": {"Y": "12 Ga at 3.00 to 3.12 Å", "Pd1": "6 Ga (4 at 2.54 and 2 at 2.57 Å) [octahedron]", "Pd2": "8 Ga at 2.57 Å [cube]", "Ga1 and Ga3": "1 Pd at 2.54 to 2.57 Å, 4 Ga at 2.58 to 2.86 Å and 4 Y at 3.04 to 3.12 Å", "Ga2": "8 Ga (4 at 2.86 and 4 at 2.89 Å) and 4 Y at 3.09 Å [cuboctahedron]", "Ga4": "2 Pd at 2.57 Å, 7 Ga at 2.72 to 3.14 Å and 2 Y at 3.00 Å"}, "shortest_distances_of_other_pairs_Å": {"Y–Pd": 3.41}, "lowest_mixture_of_other_formulas": [{"formula": "Y4PdGa12", "space_group": "Im-3m", "share_of_atoms": 0.581, "formation_energy_eV_per_atom": -0.643, "structure_is_from": "the Materials Project"}, {"formula": "YPd3Ga8", "space_group": "R-3m", "share_of_atoms": 0.373, "formation_energy_eV_per_atom": -0.564, "structure_is_by_analogy": true}, {"formula": "Y2PdGa12", "space_group": "P4/nbm", "share_of_atoms": 0.047, "formation_energy_eV_per_atom": -0.422, "structure_is_by_analogy": true}], "energy_above_that_mixture_meV_per_atom": -4}, "notes_on_the_results": {"notes": ["The relaxed crystal is itself among the listed phases, one from Alexandria.", "No lower state came from starting with parallel spins."]}, "run_times": {"relaxation_and_ground_state": ["The learned potential PET-MAD, first guess at the structure, which DFT may not use (23 atoms): 15 s on 4 vCPUs (AMD EPYC).", "r²SCAN single point, 2 runs (23 atoms): 33 s (72 k-points, light settings) and 42 s (32 k-points, spin-polarised) on 4 vCPUs (Intel Xeon).", "r²SCAN single point, 3 runs (23 atoms): from 15 s to 24 s (both of those: 72 k-points, spin-polarised, light settings) on 16 vCPUs (Intel Xeon), summing to 56 s.", "r²SCAN relaxation (23 atoms, 100 k-points, 5 steps): 10 s on 16 vCPUs (AMD EPYC).", "r²SCAN single point with band energies (23 atoms, 128 k-points, bands at 78 k-points): 32 s on 16 vCPUs (Intel Xeon).", "Together these used 32 vCPU-minutes."]}}